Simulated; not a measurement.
{"formula": "HfCu8Au3", "space_group": "R3m", "property": "Bader charges", "method": {"name": "r²SCAN, with Bader's analysis of the density", "program": "our DFT code", "known_error": "In our tests on over 100 crystals, our DFT code's and VASP's mean charges of an element differed by 0.01 e in the median, and by about 0.3 e at most, in perchlorates, where our DFT code's match a calculation with all the electrons."}, "notes": ["Sites are numbered by element in the order of the structure's list, and are given only where an element's atoms differ by 0.05 e or more.", "A Bader charge is not an oxidation state: in a salt it's usually smaller, and in an alloy it also counts how the atoms share the space.", "Our own script averages the atoms' charges, and gives any maximum of the density on a bond between two like atoms of a non-metal or metalloid to those atoms.", "Electrons between the atoms, as in an electride, count as an atom's unless the density has a maximum there.", "The values leave out spin–orbit coupling."], "structure": {"cell": {"a": 4.852, "c": 24.042}, "sites": [["Hf", "3a", 0, 0, 0], ["Cu", "3a", 0, 0, 0.1857], ["Cu", "3a", 0, 0, 0.6861], ["Cu", "9b", 0.1673, 0.8327, 0.2687], ["Cu", "9b", 0.1665, 0.8335, 0.7697], ["Au", "3a", 0, 0, 0.3724], ["Au", "3a", 0, 0, 0.4969], ["Au", "3a", 0, 0, 0.8774]], "relaxed_in": "r²SCAN", "starting_structure": "a calculated one from the Alexandria database"}, "values": {"mean_charges_e": {"Hf": 1.79, "Cu": -0.04, "Au": -0.5}, "charges_of_unlike_sites_e": {"Cu1": 0.14, "Cu2": -0.23, "Cu3": -0.07, "Cu4": 0.0, "Au1": -0.71, "Au2": -0.3, "Au3": -0.47}, "mean_basin_volumes_Å3": {"Hf": 13.1, "Cu": 11.6, "Au": 19.2}}, "ground_state": {"method": "r²SCAN", "program": "our DFT code", "energy_above_hull_meV_per_atom": 57, "magnetic_order": "none"}, "run_times": {"this_property": ["Our DFT code, r²SCAN single point with Bader charges (12 atoms, 500 k-points): 2.3 min on 4 vCPUs (Intel Xeon)."]}}